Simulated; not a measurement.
{"formula": "LaCuOS", "space_group": "P4/nmm", "property": "Raman spectrum", "method": {"name": "harmonic modes at Γ, from force constants, Born charges and Raman tensors by perturbation theory in r²SCAN, with Placzek's formula for a powder's areas at 532 nm and 300 K, off resonance", "program": "The DFT code, with our own scripts for the modes, their symmetries and their areas", "known_error": "In our tests on 40 insulators, half of 110 measured Raman lines were met within 1.4%, and nine in ten within 7%; the line of largest area was the one that is measured strongest in 8 of 10 crystals (whose spectra we took from memory), and no efficiency was set against a measured one."}, "notes": ["Strongest means of largest area. Widths aren't calculated, and a narrow line may stand taller.", "Only a few kinds of bond are examined in naming a mode's motion, so it may also stretch others.", "The remaining notes are on the crystal's structure and ground state.", "r²SCAN puts Cu's and Ag's filled d levels too high, so such a compound's gap is typically 0.6 to 1.1 eV too narrow, and can close."], "caution": "Some of these results are doubtful; see the notes after them.", "values": {"lines_allowed_by_symmetry": 8, "strongest_line_cm-1": 64, "strongest_line_percent_of_area": 44, "strongest_line_efficiency_1e-9_per_cm_per_sr": 1500, "total_efficiency_1e-9_per_cm_per_sr": 3300, "lines": [{"frequency_cm-1": 64, "symmetry": "Eg", "area_percent_of_strongest": 100, "kinetic_energy_and_motion": "Cu 86%"}, {"frequency_cm-1": 91, "symmetry": "B1g", "area_percent_of_strongest": 43, "kinetic_energy_and_motion": "Cu 100%"}, {"frequency_cm-1": 117, "symmetry": "Eg", "area_percent_of_strongest": "<1", "kinetic_energy_and_motion": "La 99%"}, {"frequency_cm-1": 202, "symmetry": "A1g", "area_percent_of_strongest": 7, "kinetic_energy_and_motion": "La 94%"}, {"frequency_cm-1": 227, "symmetry": "Eg", "area_percent_of_strongest": 10, "kinetic_energy_and_motion": "S 86%; stretches Cu–S"}, {"frequency_cm-1": 281, "symmetry": "A1g", "area_percent_of_strongest": 18, "kinetic_energy_and_motion": "S 94%; stretches Cu–S"}, {"frequency_cm-1": 305, "symmetry": "B1g", "area_percent_of_strongest": 28, "kinetic_energy_and_motion": "O 100%; stretches La–O"}, {"frequency_cm-1": 459, "symmetry": "Eg", "area_percent_of_strongest": 22, "kinetic_energy_and_motion": "O 100%; stretches La–O"}], "optical_modes_by_where_symmetry_allows_them": {"Raman": "2A1g + 2B1g + 4Eg", "infrared": "3A2u + 3Eu"}, "mean_electronic_permittivity": 6.65}, "structure": {"origin_choice": 2, "cell": {"a": 3.98, "c": 8.536}, "sites": [["La", "2c", 0.25, 0.25, 0.3515], ["Cu", "2a", 0.75, 0.25, 0], ["O", "2b", 0.75, 0.25, 0.5], ["S", "2c", 0.25, 0.25, 0.8419]], "relaxed_in": "r²SCAN", "starting_structure": "a measured one from the Crystallography Open Database"}, "ground_state": {"method": "r²SCAN", "program": "dft", "energy_above_hull_meV_per_atom": 0, "magnetic_order": "none"}, "notes_on_the_results": {"notes": ["With a least direct gap of only 1.93 eV in r²SCAN, the Raman strengths are rough, and in our test a gap of 1.2 eV gave ZnO the wrong strongest line. They grow fast as a gap narrows, so any error in the gap shows in them, and a laser of 2.33 eV that is near the real gap, or above it, gives other strengths, by resonance.", "A separate calculation of its harmonic spectrum, by frozen waves, found no imaginary mode at its own wavevectors."]}, "run_times": {"this_property": ["r²SCAN DFPT Γ-point phonons, permittivity and Born charges with their ground state (8 atoms, 100 k-points, further k-points of its own for the field's response): 33 s on 16 vCPUs (AMD EPYC).", "r²SCAN DFPT Raman tensors and χ⁽²⁾ with their ground state (8 atoms, 108 k-points, 500-point k-mesh for the density and further k-points of its own for the field's response): 64 s on 16 vCPUs (AMD EPYC).", "Together these used 26 vCPU-minutes."]}}